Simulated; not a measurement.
{"formula": "CsTa(AsO4)2", "space_group": "C2/m", "property": "refractive index and optical absorption", "method": {"name": "r²SCAN by independent particles, moved to HSE06's gap, without excitons, local fields, phonons or spin–orbit coupling", "program": "dft", "known_error": "In our tests on 54 crystals with direct gaps over 1.2 eV, it missed the refractive index measured below the gap by 3% on average, while Abbe numbers were about a quarter too high, and absorption near the edge was often only half the measured."}, "notes": ["The onsets share the error of HSE06's gap. In our tests on 35 oxides of early transition metals to which it gave over 4 eV, HSE06's gap was always wider than the measured one, mostly an edge of absorption, by 1.0 eV on average.", "Coordinates of k are in the reciprocal axes of the conventional cell.", "The remaining notes are on the crystal's structure and ground state.", "In a wide-gap oxide of Ti, V, Nb, Ta, Mo or W, the gap in r²SCAN is typically 0 to 15% below the measured edge of absorption, by our tests."], "values": {"refractive_index_at_long_wavelengths": 1.71, "electronic_permittivity": 2.93, "refractive_index_at_589_nm": 1.74, "refractive_index_at_589_nm_by_polarisation": {"along b": 1.72, "along a": 1.74, "perpendicular to the ab plane": 1.76}, "birefringence_at_long_wavelengths": 0.032, "birefringence_at_589_nm": 0.033, "abbe_number": 38, "onset_of_direct_absorption_at_1_per_μm_eV": 5.1, "onset_above_band_gap_eV": 0.19, "onset_of_direct_absorption_at_10_per_μm_eV": 5.83, "direct_absorption_at_589_nm_per_μm": 0, "efficiency_of_an_ideal_solar_cell_0.5_μm_thick_by_direct_absorption_percent": 0.0}, "structure": {"cell": {"a": 8.804, "b": 5.468, "c": 8.98, "beta": 94.42}, "sites": [["Cs", "2a", 0, 0, 0], ["Ta", "2c", 0, 0, 0.5], ["As", "4i", 0.3646, 0, 0.6923], ["O", "4i", 0.218, 0, 0.5567], ["O", "4i", 0.3175, 0, 0.8638], ["O", "8j", 0.027, 0.2527, 0.3467]], "relaxed_in": "r²SCAN", "starting_structure": "a calculated one, made by putting other elements into a structure from the Materials Project or the Crystallography Open Database and relaxing it with the learned potential PET-OMat"}, "ground_state": {"method": "r²SCAN", "program": "dft", "energy_above_hull_meV_per_atom": 0, "magnetic_order": "none"}, "notes_on_the_results": {"notes": ["Every transition is moved up by 1.18 eV, which makes the least direct gap 4.92 eV, as in HSE06. That is also its band gap, to within 0.02 eV.", "The transition across r²SCAN's least direct gap, at the zone-boundary point k = (1, 0, −0.5), is forbidden or nearly so: its Kane energy 2|p|²/m is under 0.01 eV. The first transition at that point whose mean Kane energy is 1 eV or more lies 1.38 eV higher.", "Some polarisation reaches 1 per μm at 4.97 eV, and at 5.72 eV all of them do, a spread of 0.75 eV. The first polarisation lies at 37° from a and the last at 40° from c, 82° apart.", "Up to 12 eV, the mean ε₂, smoothed by 0.1 eV, has peaks of 3.4 at 6.7 eV, 3.1 at 7.4 eV, 2.6 at 8.8 eV and 2.4 at 11.1 eV."]}, "run_times": {"this_property": ["HSE06 single point with band energies (12 atoms, 30 k-points, bands at 5 k-points): 14 s on 16 vCPUs (AMD EPYC).", "r²SCAN single point with independent-particle optics (12 atoms, 96 k-points, 48-point k-mesh for the optics, 99 bands, k·p interpolation between the k-points): 51 s on 4 vCPUs (AMD EPYC).", "r²SCAN single point with independent-particle optics (12 atoms, 96 k-points, 1 k-point for the optics, 29 empty bands): 16 s on 4 vCPUs (AMD EPYC).", "Together these used 8.2 vCPU-minutes."]}}